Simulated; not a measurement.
{"formula": "Na3Tm2InSe6", "space_group": "C2/m", "property": "point defect", "of": {"defect": "Na vacancy", "site": ["Na", "4g", 0, 0.3342, 0]}, "method": {"name": "HSE06 supercell at one k-point, with the atoms held where r²SCAN+rVV10 left them after a search in PBEsol, and corrected for its size", "program": "VASP 6.6.1, with our DFT code for the band gap and the permittivities, and pydefect 0.10.1 for the correction", "known_error": "This sort of defect wasn't checked systematically, but donors' levels deeper than 0.1 eV were 0.3 eV from measured ones on average, and anion vacancies' 0.5 eV; it binds localised holes less deeply than our study in r²SCAN, by up to 2 eV in the widest gaps."}, "notes": ["The remaining notes are on the crystal's structure and ground state.", "Tm is calculated as trivalent, with its 4f electrons held in the core, so their moment and levels are left out. Its PAW file is pslibrary's, regenerated with an added f projector that was set by agreement with VASP.", "Tm's empty 4f level may really lie below the conduction band, and narrow the gap.", "The gap in r²SCAN+rVV10 is typically 20 to 30% too narrow, by our tests."], "caution": "Some of these results are doubtful; see the notes after them.", "values": {"host_band_gap_eV": 2.21, "stable_charges": [1, -1], "further_charges_may_be_stable": true, "transition_levels": [{"charges": "+1/-1", "above_valence_band_eV": 0.17, "below_conduction_band_eV": 2.03}]}, "structure": {"cell": {"a": 6.973, "b": 12.076, "c": 7.272, "beta": 108.61}, "sites": [["Na", "2a", 0, 0, 0], ["Na", "4g", 0, 0.3342, 0], ["Tm", "4h", 0, 0.1667, 0.5], ["In", "2d", 0, 0.5, 0.5], ["Se", "4i", 0.247, 0, 0.7281], ["Se", "8j", 0.2409, 0.3353, 0.7289]], "relaxed_in": "r²SCAN+rVV10", "starting_structure": "a calculated one from the Alexandria database"}, "ground_state": {"method": "r²SCAN+rVV10", "program": "our DFT code", "energy_above_hull_meV_per_atom": 19, "magnetic_order_without_4f_moments": "none"}, "notes_on_the_results": {"notes": ["Charges from +1 to −1 were calculated, in a supercell of 48 atoms whose images lie 10.8 Å apart. There, at one mean-value k-point, away from Γ, VASP relaxed eight defect structures with PBEsol, and then, with r²SCAN+rVV10, the best at each charge that the defect held. A relaxation stops, often at its first step in the second functional, once it is predicted to gain under 4 meV more in the first or 8 meV in the second, and that gain is counted. One that runs out of steps may have up to 50 meV left. The size correction (after Kumagai and Oba) uses a static permittivity of 9.2 to 16.6 by axis. Of two sites it is on the one that is lowest at a charge of −1, by 0.00 eV in PBEsol. Its other charges were started only there, and on another site its levels may differ.", "VASP then ran HSE06 on three of the defect's structures and on the perfect cell, with the atoms held. Those are the states that were stable in r²SCAN or might become so, and the hybrid hasn't tested any other charge. The valence-band top is the perfect cell's highest level, moved by r²SCAN's step from its k-point to the true top, and the gap of 2.2 eV is HSE06's by our DFT code. The 4f electrons of Tm are held in the core, so any band edge, level or trapping that they would bring is left out.", "As the Fermi level rises through the gap, the defect's charge goes from +1 to −1. (+1/−1) lies 0.17 eV above the valence-band top and 2.03 eV below the conduction-band bottom. It takes more than one electron at once, but there the charge 0 lies 0.08 eV higher, so near that a negative U isn't shown.", "Counting from the valence-band top, the study from r²SCAN+rVV10's energies, in the same gap, has (0/−1) at 0.26 eV. That study's energy at a charge of 0 isn't plain r²SCAN's, whose self-interaction tends to spread a carrier. The trapped hole's energy is taken from its orbital, as calculated in the same structure without that carrier.", "At a charge of −1, its 6 nearest Se (at first 2.97 to 3.01 Å away) move by under 0.05 Å on average. At a charge of +1, its 6 nearest Se (at first 2.97 to 3.01 Å away) move by up to 0.2 Å outwards and 0.7 Å inwards, and two Se have formed a bond of 2.45 Å.", "No starting structure put a second hole into the first one's distortion, so a state with two may lie lower than any here, which would deepen its level or add one.", "The study in r²SCAN has these doubts, which the hybrid hasn't tested. With the Fermi level at the valence-band top, Tm on Na's site and a distant vacancy of Tm together cost 1.7 eV less, so there this vacancy may turn into such a pair."]}, "run_times": {"this_property": ["Our DFT code, r²SCAN single point, 2 runs (12 atoms): 21 s (32 k-points) and 47 s (135 k-points) on 4 vCPUs (Intel Xeon).", "Our DFT code, r²SCAN single point with band energies (12 atoms, 32 k-points, bands at 84 k-points): 12 s on 16 vCPUs (AMD EPYC).", "Our DFT code, r²SCAN single point with band energies, 3 runs (12 atoms): from 13 s (32 k-points, bands at 11 k-points) to 25 s (84 k-points, bands at 4 k-points) on 4 vCPUs (Intel Xeon), summing to 57 s.", "Our DFT code, HSE06 single point with band energies (12 atoms, 36 k-points, bands at 2 k-points): 97 s on 16 vCPUs (AMD EPYC).", "Our DFT code, r²SCAN DFPT Γ-point phonons, permittivity and Born charges with their ground state (12 atoms, 60 k-points, 320-point k-mesh for the field's response in a reduced basis): 15 min on 16 vCPUs (Intel Xeon).", "pydefect, finite-size charge corrections, 16 runs: 1 to 3 s each on 4 vCPUs (AMD EPYC), summing to 30 s.", "Its runs, timed or not, include those on the perfect crystal, and the semilocal search for the defect's structures."]}}